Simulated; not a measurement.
{"formula": "Sr2ErReO6", "space_group": "Fm-3m", "property": "Bader charges", "method": {"name": "r²SCAN, with Bader's analysis of the density", "program": "our DFT code", "known_error": "In our tests on ten compounds of lanthanides with 4f in the core, our DFT code's charge on the lanthanide was 0.03 to 0.08 e higher than VASP's, and no other element's differed by more."}, "notes": ["A Bader charge is not an oxidation state: in a salt it's usually smaller, and in an alloy it also counts how the atoms share the space.", "Our own script averages the atoms' charges, and gives any maximum of the density on a bond between two like atoms of a non-metal or metalloid to those atoms.", "Electrons between the atoms, as in an electride, count as an atom's unless the density has a maximum there.", "The values leave out spin–orbit coupling.", "The remaining notes are on the crystal's structure and ground state.", "Er is calculated as trivalent, with its 4f electrons held in the core, so their moment and levels are left out. Its PAW file is pslibrary's, regenerated with an added f projector that was set by agreement with VASP.", "Without a U, r²SCAN can turn an insulating oxide or halide with moments into a metal.", "The ground state's values with spin–orbit coupling are our DFT code's without it, plus the changes that VASP finds in r²SCAN, since our DFT code can't add it with our PAW files that hold 4f electrons in the core.", "The magnetic orders were compared without spin–orbit coupling, which is strong on Re, and can change which is lowest.", "r²SCAN can give a metal moments that are too large, or that the real one lacks, and can choose the wrong order."], "caution": "The crystal's structure or ground state is in some doubt; see the notes after the results.", "values": {"mean_charges_e": {"Sr": 1.64, "Er": 2.13, "Re": 2.6, "O": -1.34}, "mean_basin_volumes_Å3": {"Sr": 17.4, "Er": 11.7, "Re": 9.9, "O": 13.8}}, "structure": {"cell": {"a": 8.225}, "sites": [["Sr", "8c", 0.25, 0.25, 0.25], ["Er", "4a", 0, 0, 0], ["Re", "4b", 0.5, 0.5, 0.5], ["O", "24e", 0.2632, 0, 0]], "relaxed_in": "r²SCAN", "starting_structure": "a calculated one from the Materials Project"}, "ground_state": {"method": "r²SCAN", "program": "our DFT code", "energy_above_hull_meV_per_atom": 44, "magnetic_order_without_4f_moments": "ferromagnetic", "kind_of_order_is_decided_in_this_method": false}, "notes_on_the_results": {"notes": ["The remaining notes are on the crystal's structure and ground state.", "The magnetic order is undecided, since the lowest states are too close to rank with confidence.", "The Re ions lie on a symmetry axis and, by a rough count from the net moment, may have their d level partly filled. Uniform strains that split it led to no clearly lower state, but no run started from a Jahn–Teller distortion that alternates from ion to ion. So r²SCAN could have missed a gap that needs such a distortion, or an order of the orbitals or charges.", "Spin–orbit coupling takes the ground state's density of states at the Fermi level from 0.33 to 0.21 per eV per atom."]}, "run_times": {"this_property": ["Our DFT code, r²SCAN single point with Bader charges (10 atoms, 9×9×9 k-mesh, spin-polarised): 16 s on 4 vCPUs (AMD EPYC)."]}}